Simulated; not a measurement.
{"formula": "RuTa3S6", "space_group": "P6_322", "property": "electric field gradients and quadrupole couplings", "method": {"name": "r²SCAN", "program": "dft", "known_error": "In our tests on 74 crystals, 83 quadrupole couplings of various elements lay typically 10% from the measured ones, and within 25% four times in five, though small ones can be far off."}, "notes": ["The gradients are for atoms at rest. Vzz is the tensor's principal value of largest size. A coupling is the size of eQVzz/h, for the isotope's tabulated quadrupole moment Q (Stone, IAEA, INDC(NDS)-0833, 2021). A site's number counts its element's sites in the structure's order.", "Spin–orbit coupling is left out, which can move the gradients at and beside Ta. In our tests it moved some heavy elements' by next to nothing, and Bi's in Bi₂Se₃ by over half."], "caution": "Some of these results are doubtful; see the notes after them.", "values": {"sites": {"Ru": {"Vzz_1e21_V_per_m2": 3.47, "asymmetry": 0.0, "isotope": "101Ru", "quadrupole_coupling_size_MHz": 38.6, "highest_NQR_line_MHz": 11.6}, "Ta1": {"Vzz_1e21_V_per_m2": -5.27, "asymmetry": 0.0, "isotope": "181Ta", "quadrupole_coupling_size_MHz": 404, "highest_NQR_line_MHz": 86.6}, "Ta2": {"Vzz_1e21_V_per_m2": -6.67, "asymmetry": 0.0, "isotope": "181Ta", "quadrupole_coupling_size_MHz": 512, "highest_NQR_line_MHz": 110}, "S": {"Vzz_1e21_V_per_m2": 4.94, "asymmetry": 0.14, "Vzz_axis": "towards a neighbouring Ru", "isotope": "33S", "quadrupole_coupling_size_MHz": 8.3, "highest_NQR_line_MHz": 4.16}}}, "structure": {"cell": {"a": 5.753, "c": 11.958}, "sites": [["Ru", "2c", "1/3", "2/3", 0.25], ["Ta", "2a", 0, 0, 0], ["Ta", "4f", "1/3", "2/3", 0.5028], ["S", "12i", -0.0002, 0.3324, 0.6309]], "relaxed_in": "r²SCAN", "starting_structure": "a guess, made by putting other elements into another crystal's structure, and relaxing or resizing it with learned potentials"}, "ground_state": {"method": "r²SCAN", "program": "dft", "energy_above_hull_meV_per_atom": 9, "magnetic_order": "none"}, "notes_on_the_results": {"notes": ["Among the atoms of S, Vzz lies along 12 different directions.", "By Löwdin's projections, S's p orbital along the axis of Vzz holds 1.42 electrons, and the two across it 1.52 each on average. These counts move charge from anions to cations, so they compare only between sites with like neighbours, and to about 0.03 electron. In our tests an imbalance of under 0.2 electron followed the gradient poorly.", "At Ru, Ta1 and Ta2, a coarser mesh of k-points may change the gradient by up to a quarter, or by 0.04 × 10²¹ V/m² where it is small."]}, "run_times": {"this_property": ["r²SCAN single point with electric field gradients, 2 runs (20 atoms): 11 s (726 k-points) and 13 s (405 k-points) on 16 vCPUs (AMD EPYC).", "r²SCAN single point (20 atoms, 405 k-points): 18 s on 16 vCPUs (AMD EPYC).", "Together these used 11 vCPU-minutes."]}}